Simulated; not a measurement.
{"formula": "BaIn2Sb2", "space_group": "R-3m", "property": "plasma frequency and Fermi velocity", "method": {"name": "r²SCAN+rVV10", "program": "The DFT code and BoltzTraP2 26.3.1", "known_error": "In our tests on 28 metals, its plasma frequencies missed the measured ones by 13% in the median and were mostly too high, most of all in the magnets Fe and FeSn, at 1.7 and 2.6 times the measured."}, "notes": ["The remaining notes are on the crystal's structure and ground state.", "The ground state's two gaps alone don't show whether spin–orbit coupling has inverted the bands."], "caution": "Some of these results are doubtful; see the notes after them.", "structure": {"cell": {"a": 4.621, "c": 28.648}, "sites": [["Ba", "3a", 0, 0, 0], ["In", "6c", 0, 0, 0.4515], ["Sb", "6c", 0, 0, 0.255]], "relaxed_in": "r²SCAN+rVV10", "starting_structure": "a calculated one from the Open Quantum Materials Database"}, "values": {"plasma_frequency_eV": null, "rms_fermi_velocity_1e5_m_per_s": null, "resistivity_times_mean_free_path_1e-16_ohm_m2": null}, "ground_state": {"method": "r²SCAN+rVV10", "program": "dft", "energy_above_hull_meV_per_atom": 0, "magnetic_order": "none"}, "notes_on_the_results": {"notes": ["The sums over the Fermi surface are at 300 K, without spin–orbit coupling. The plasma frequency is Drude's, unscreened. All electrons are taken to have one mean free path λ, which isn't calculated. Correlations that make electrons heavier are left out. The figures below failed a check, so they are only a guide, and aren't given as values.", "The plasma frequency is 0.17 eV in the ab plane and 0.25 along c, with a root mean square of 0.20. The root-mean-square velocity is 5.02 × 10⁵ m/s. On their own k-mesh, these sums have 0.002 states per eV and atom at the Fermi level.", "The resistivity times λ is 9600 × 10⁻¹⁶ Ω m² in the ab plane and 4300 along c, with a harmonic mean of 6800. A product of over 999 isn't given as a value, since it is only rough, and the k-mesh's noise can make it far too low.", "With under 0.02 states per eV and atom at the Fermi level the sums are unsure, since the k-meshes may miss or misjudge such small pockets of carriers. The valence and conduction bands overlap by next to nothing, if at all, so the number of carriers depends strongly on the temperature.", "These figures aren't settled: between the two densest k-meshes that were used, the lowest, the middle and the highest plasma frequency differ by 0.02, 0.02 and 0.01 eV, and their root mean square by 7%.", "A plasma frequency under 0.2 eV may be mostly the k-mesh's noise.", "These figures fail our check of the slopes at some points, where the interpolated ones are about 11% too shallow.", "The remaining notes are on the crystal's structure and ground state.", "The ground state's bands, in r²SCAN+rVV10, touch or overlap only slightly, and that functional can close a real gap."]}, "run_times": {"this_property": ["r²SCAN+rVV10 single point with band energies, 2 runs (5 atoms, 196 k-points): 11 s (bands at 50 k-points) and 18 s (bands at 144 k-points) on 4 vCPUs (AMD EPYC).", "r²SCAN+rVV10 single point with band energies, 11 runs (5 atoms, 196 k-points): from 6 s (bands at 320 k-points) to 38 s (bands at 2,532 k-points) on 16 vCPUs (AMD EPYC), summing to 3.3 min.", "BoltzTraP2, band interpolation and Boltzmann transport, 5 runs (5 atoms, 2 bands): from 2 s (50 irreducible k-points) to 32 s (2,317 irreducible k-points) on 4 vCPUs (AMD EPYC), summing to 45 s.", "BoltzTraP2, band interpolation and Boltzmann transport (5 atoms, 2 bands, 7,595 irreducible k-points): 4.2 min on 32 vCPUs (AMD EPYC).", "Together these used 3.2 vCPU-hours."]}}